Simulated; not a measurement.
{"formula": "Mn2ScTaO6", "space_group": "P2_1/c", "property": "band gap", "method": {"name": "HSE06, without phonons or spin–orbit coupling, but for the values that name the coupling", "program": "dft", "known_error": "In our tests on 44 magnetic insulators of 3d metals, HSE06 missed the measured gap, mostly an edge of absorption, by 0.7 eV on average, and was usually too wide."}, "notes": ["Excitations within a partly filled d shell can absorb light far below this gap.", "That is with the moments along c, and is only an estimate, since a magnet's band edges may be other states in the two methods.", "Coordinates of k are in the reciprocal axes of the conventional cell.", "The remaining notes are on the crystal's structure and ground state.", "r²SCAN+U can choose the wrong magnetic order, or give one to a crystal that really has none."], "structure": {"cell": {"a": 5.305, "b": 5.488, "c": 9.391, "beta": 124.33}, "sites": [["Mn", "4e", 0.2554, 0.0458, 0.7479], ["Sc", "2a", 0, 0, 0], ["Ta", "2d", 0.5, 0, 0.5], ["O", "4e", 0.1371, 0.0607, 0.2582], ["O", "4e", 0.2489, 0.6792, 0.0603], ["O", "4e", 0.3965, 0.1937, 0.069]], "relaxed_in": "r²SCAN+U (U = 1.7 eV on Mn)", "starting_structure": "a calculated one from the Alexandria database"}, "values": {"band_gap_eV": 4.29, "gap_type": "indirect", "valence_top_at": "zone-boundary point k = (0.5, 0.5, −0.5)", "conduction_bottom_at": "Γ", "least_direct_gap_eV": 4.43, "least_direct_gap_at": "zone-boundary point k = (0.5, 0.5, −0.5)", "band_gap_with_spin_orbit_eV": 4.22, "sizes_of_the_largest_moments_within_atomic_spheres_μB": {"Mn": 4.2}}, "ground_state": {"method": "r²SCAN+U", "program": "dft", "energy_above_hull_meV_per_atom": 25, "band_gap_eV": 3.26, "band_gap_with_spin_orbit_eV": 3.18, "magnetic_order": "antiferromagnetic"}, "notes_on_the_results": {"notes": ["The gap with spin–orbit coupling is HSE06's, less the 0.07 eV that the coupling takes from the gap in r²SCAN+U on this structure.", "The remaining notes are on the crystal's structure and ground state.", "Another structure of this formula, one from our own calculations in space group R3, lies 23 meV per atom below the crystal."]}, "run_times": {"this_property": ["HSE06 single point with band energies (20 atoms, 24 k-points, bands at 6 k-points, spin-polarised): 31 s on 16 vCPUs (AMD EPYC)."]}}